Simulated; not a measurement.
{"formula": "LaSe2", "space_group": "P2_1/c", "property": "self-trapping of a carrier as a small polaron", "of": {"carrier": "electron"}, "method": {"name": "r²SCAN+rVV10 supercell at one k-point, searched from several distortions in PBEsol, with the carrier's self-interaction avoided by taking its energy from an orbital of the distorted, neutral cell and its forces from a run with a twentieth of it", "program": "VASP 6.6.1, with our DFT code for the permittivities", "known_error": "In 34 cases in oxides and halides, of which only three were free holes, it agreed with measurement on whether a carrier traps itself."}, "caution": "The crystal's structure or ground state is in some doubt; see the notes after the results.", "structure": {"cell": {"a": 8.585, "b": 4.262, "c": 8.516, "beta": 90.16}, "sites": [["La", "4e", 0.2236, 0.2211, 0.3727], ["Se", "4e", 0.1344, 0.7418, 0.1253], ["Se", "4e", 0.4978, 0.6762, 0.384]], "relaxed_in": "r²SCAN+rVV10", "starting_structure": "a calculated one from the Materials Project"}, "values": {"trapping_energy_eV": 0.0}, "ground_state": {"method": "r²SCAN+rVV10", "program": "our DFT code", "energy_above_hull_meV_per_atom": 0, "magnetic_order": "none"}, "notes_on_the_results": {"notes": ["The supercell has 48 atoms, and its images lie 12.0 Å apart. In that cell, at one mean-value k-point, away from Γ, VASP relaxed two starting distortions with PBEsol, in which none bound the electron, and then the likeliest of them with r²SCAN+rVV10. In r²SCAN+rVV10, at that k-point, the undistorted cell's lowest empty orbital is 84% on La and 16% on Se, counting only what lies within spheres about the atoms, which would miss much of it if it is s-like.", "No self-trapped electron was found. From the likeliest starting structure it spread too far to count as localised in both functionals, even when the forces that it exerts on the atoms were artificially increased. So the trapping energy is given as 0. A large polaron, wider than the cell, isn't ruled out.", "A starting distortion around a single atom was calculated for La, and for no other element. Much of the conduction-band bottom lies on La, whose 4f levels r²SCAN+rVV10 puts too low, so the result is less certain than usual.", "The remaining notes are on the crystal's structure and ground state.", "In r²SCAN+rVV10, a gap as narrow as this crystal's is often half the real one, or less."]}, "run_times": {"this_property": ["Our DFT code, r²SCAN single point, 2 runs (12 atoms): 10 s (36 k-points) and 18 s (108 k-points) on 4 vCPUs (AMD EPYC).", "Our DFT code, r²SCAN single point with band energies (12 atoms, 72 k-points, bands at 147 k-points): 20 s on 16 vCPUs (AMD EPYC).", "Our DFT code, r²SCAN single point with band energies, 2 runs (12 atoms, 72 k-points): 17 s (bands at 15 k-points) and 19 s (bands at 31 k-points) on 4 vCPUs (AMD EPYC).", "Our DFT code, r²SCAN DFPT Γ-point phonons, permittivity and Born charges with their ground state (12 atoms, 72 k-points, 270-point k-mesh for the density and further k-points of its own for the field's response): 4.4 min on 16 vCPUs (AMD EPYC)."]}}